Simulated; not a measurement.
{"formula": "Ba6Os2ON6", "space_group": "R-3", "property": "Mössbauer parameters", "of": {"nucleus": "189Os"}, "method": {"name": "r²SCAN", "program": "dft", "known_error": "These runs use the DFT code's usual PAW data, as the ground state did."}, "notes": ["The parameters are for atoms at rest. Velocities are for the γ ray of 36.2 keV. The coupling is eQVzz, for the ground level's tabulated quadrupole moment Q of +860 mb (Stone, IAEA, INDC(NDS)-0833, 2021).", "The hyperfine field rests on the calculated magnetic order, leaves out its orbital and dipolar parts, which can be as large, and isn't given as a value. It has hardly been tested at this nucleus, and may be several times off.", "The isomer shift is against a source of ¹⁸⁹Ir, from the density at the nucleus by a straight line that is fitted to the measured shifts of 5 sites. So few sites, none of them in an alloy, make the known error itself unsure, and three of them are complex ions, which we calculated in salts of our own choice. We haven't compared this nucleus's calculated couplings with measured ones.", "Spin–orbit coupling is left out, which can move the gradients at and beside Os. In our tests it moved some heavy elements' by next to nothing, and Bi's in Bi₂Se₃ by over half.", "The gradients are those of the magnetic state, whose order, uneven filling of the orbitals or slight distortion can give a site a gradient or an asymmetry that the structure's symmetry forbids.", "The gradient at Os depends on how its open d shell is filled, which spin–orbit coupling, left out here, can change. In our tests on four salts of Fe with nearly degenerate d orbitals, the splittings were mostly 1.6 to 3 times too large.", "The remaining notes are on the crystal's structure and ground state.", "The magnetic orders were compared without spin–orbit coupling, which is strong on Os, and can change which is lowest.", "r²SCAN can give a metal moments that are too large, or that the real one lacks, and can choose the wrong order."], "caution": "The crystal's structure or ground state is in some doubt; see the notes after the results.", "values": {"sites": {"Os": {"isomer_shift_mm_per_s": -2.78, "quadrupole_coupling_mm_per_s": 26.93, "Vzz_1e21_V_per_m2": 37.8, "asymmetry": 0.09, "Vzz_axis": "along c", "contact_hyperfine_field_T": null}}}, "structure": {"cell": {"a": 8.087, "c": 17.32}, "sites": [["Ba", "18f", 0.0146, 0.4317, 0.7482], ["Os", "6c", 0, 0, 0.2492], ["O", "3a", 0, 0, 0], ["N", "18f", 0.0061, 0.2277, 0.2486]], "relaxed_in": "r²SCAN", "starting_structure": "a calculated one from the Materials Project"}, "ground_state": {"method": "r²SCAN", "program": "dft", "energy_above_hull_meV_per_atom": 0, "magnetic_order": "ferromagnetic", "kind_of_order_is_decided_in_this_method": false}, "notes_on_the_results": {"notes": ["At Os the calculation gives a contact hyperfine field of −7.8 T, counted as positive along the crystal's net spin moment.", "By Löwdin's projections in the DFT code, Os's d orbitals hold 6.30 electrons, and dxy + dx²−y² − (dxz + dyz)/2 − dz² is −0.72, with z along the axis of Vzz. These counts move charge from anions to cations, so they compare only between sites with like neighbours, and to about 0.03 electron. A positive imbalance makes Vzz more positive, but uneven p orbitals, which aren't counted, often outweigh it.", "The remaining notes are on the crystal's structure and ground state.", "The magnetic order is undecided, since the lowest states are too close to rank with confidence.", "A distortion to a lower symmetry strains the crystal by up to 0.6% and shifts atoms by up to 0.04 Å, which is averaged out in the structure that is given."]}, "run_times": {"this_property": ["r²SCAN single point with electric field gradients (15 atoms, 576 k-points, spin-polarised): 4.0 min on 16 vCPUs (Intel Xeon).", "r²SCAN single point with electric field gradients on a coarser k-mesh as a check (15 atoms, 294 k-points, spin-polarised): 2.4 min on 16 vCPUs (Intel Xeon).", "r²SCAN single point (15 atoms, 294 k-points, spin-polarised): 89 s on 16 vCPUs (AMD EPYC).", "Together these used 2.1 vCPU-hours."]}}